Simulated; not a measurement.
{"formula": "BaY(PO4)2", "space_group": "C2/m", "property": "dielectric response", "method": {"name": "r²SCAN finite displacements for the vibrations and the Born charges, by forces and Berry phases, and HSE06 perturbation theory for the electronic permittivity, at 0 K, in its magnetic order", "program": "dft", "known_error": "In our tests of this method on magnetic insulators in which HSE06 gave a value, most of them with a U, the electronic permittivity was typically 5% from the measured one (12 crystals, whose mean errors reached 10%), and the static one typically 7% (15, many measured at room temperature, whose mean errors reached 21%)."}, "notes": ["Perturbation theory here doesn't take r²SCAN with spin, so the electronic permittivity is HSE06's, on the same structure.", "The indices and the reflectance, at normal incidence, hold well below the gap and above the vibrations, and the polarisability is by Clausius and Mossotti's relation. A single permittivity is a mean over directions, and the single index and the reflectance follow from the mean electronic permittivity. The principal indices are listed lowest first, and the birefringence is their spread.", "Tensors have x along a and y in the plane of a and b, and a Born tensor is that of the atom at its site's listed position, with a row for each direction of the field. An element's sites are numbered in the structure's order.", "The listed frequencies are harmonic, at Γ and transverse, with each degenerate set given once. Stability away from Γ wasn't calculated.", "The remaining notes are on the crystal's structure and ground state.", "Where the moments lie on non-metals, the gap in r²SCAN can be far narrower than a hybrid functional's.", "r²SCAN can choose the wrong magnetic order, or give one to a crystal that really has none."], "caution": "Some of these results are doubtful; see the notes after them.", "values": {"static_permittivity": 10.0, "electronic_permittivity": 3.52, "ionic_permittivity": 6.53, "refractive_index": 1.88, "principal_refractive_indices": [1.593, 1.611, 2.327], "birefringence": 0.734, "reflectance_below_the_gap": 0.093, "electronic_polarisability_Å3_per_formula_unit": 20.8, "static_permittivity_tensor": [[11.2, 0, 3.5], [0, 7.86, 0], [3.5, 0, 11.1]], "electronic_permittivity_tensor": [[4.32, 0, 1.4], [0, 2.6, 0], [1.4, 0, 3.63]], "born_charges_e": [{"site": "Ba", "mean": 2.43, "tensor": [[2.41, 0, -1.12], [0, 2.93, 0], [0.12, 0, 1.94]]}, {"site": "Y", "mean": 4.84, "tensor": [[4.31, 0, 2.01], [0, 3.97, 0], [0.19, 0, 6.25]]}, {"site": "P", "mean": 3.72, "tensor": [[2.76, 0, 2.53], [0, 3.78, 0], [-0.76, 0, 4.62]]}, {"site": "O1", "mean": -2.4, "tensor": [[-3.68, 0, -1.82], [0, -0.98, 0], [-1.13, 0, -2.53]]}, {"site": "O2", "mean": -1.11, "tensor": [[-0.27, 0, -0.61], [0, -1.26, 0], [0.47, 0, -1.8]]}, {"site": "O3", "mean": -1.92, "tensor": [[-1.09, -0.17, -0.28], [-0.8, -2.49, 0.7], [0.63, 0.98, -2.19]]}], "infrared_active_frequencies_cm-1": [61, 75, 96, 135, 139, 145, 210, 215, 262, 368, 376, 478, 521, 563, 877, 984, 1054, 1064], "permittivity_that_each_adds": [0.62, 0.01, 0.42, 0.32, 0.01, 0.39, 0.78, 1.11, 1.53, 0.18, 0.0, 0.48, 0.0, 0.02, 0.18, 0.14, 0.15, 0.2], "other_optical_frequencies_cm-1": [47, 123, 124, 185, 231, 244, 392, 414, 537, 560, 564, 886, 1046, 1074, 1082], "highest_polar_longitudinal_frequency_cm-1": 1186}, "structure": {"cell": {"a": 9.382, "b": 5.444, "c": 7.504, "beta": 95.67}, "sites": [["Ba", "2a", 0, 0, 0], ["Y", "2c", 0, 0, 0.5], ["P", "4i", 0.3462, 0, 0.7564], ["O", "4i", 0.183, 0, 0.7182], ["O", "4i", 0.3731, 0, 0.9666], ["O", "8j", 0.0887, 0.2679, 0.3155]], "relaxed_in": "r²SCAN", "starting_structure": "a calculated one from the Alexandria database"}, "ground_state": {"method": "r²SCAN", "program": "dft", "energy_above_hull_meV_per_atom": 127, "magnetic_order": "ferromagnetic", "kind_of_order_is_decided_in_this_method": false}, "notes_on_the_results": {"notes": ["Of the 6.53 that the ions add to the mean permittivity, 1.53 comes from the vibration at 262 cm⁻¹ (kinetic energy 69% Y and 27% O), 1.11 from that at 215 cm⁻¹ (55% Y and 38% O) and 0.78 from that at 210 cm⁻¹ (57% Y and 37% O). The lowest vibration that adds 0.1 or more is at 61 cm⁻¹ (62% Ba, 18% Y and 16% O), and adds 0.62. The polar vibrations' mean frequency, weighted by what each adds and taken over inverse squares, is 143 cm⁻¹.", "The lowest optical vibration's kinetic energy is 100% O, and the highest one's 72% O and 28% P.", "Where the gap without exact exchange is narrow or closed, as it is here, HSE06's electronic permittivity can be far off.", "The structure's symmetry forbids piezoelectricity.", "For comparison, the crystal was relaxed again and calculated wholly in PBEsol. Its volume there is 0.9% smaller. Its gap on the k-mesh is then 0.21 eV. That gives a mean electronic permittivity of 4.27 and a static one of 11.1, with the lowest vibration at 50 cm⁻¹. That relaxation, and any run in PBEsol with phonons or Berry phases, count in this record's times, but not in its values.", "The remaining notes are on the crystal's structure and ground state.", "The crystal's relaxation began in space group P-3m1 with 12 atoms in the primitive cell, and didn't keep that symmetry.", "The magnetic order is undecided, since the lowest states are too close to rank with confidence.", "The gap depends on the order: in r²SCAN and on the same k-points, another state, with opposed spins and no net moment, has a gap that is 0.16 eV wider."]}, "run_times": {"this_property": ["r²SCAN finite-difference Γ-point phonons with their ground state (12 atoms, 120 k-points, spin-polarised): 4.4 min on 16 vCPUs (Intel Xeon).", "r²SCAN single point with Berry-phase polarisation, 23 runs (12 atoms, 245 k-points, spin-polarised): 7 to 39 s each on 16 vCPUs, summing to 8.4 min.", "HSE06 single point (12 atoms, 48 k-points, spin-polarised): 44 s on 16 vCPUs (Intel Xeon).", "HSE06 DFPT permittivity and Born charges with their ground state (12 atoms, 48 k-points, further k-points of its own for the field's response, spin-polarised): 5.5 min on 32 vCPUs (Intel Xeon).", "PBEsol single point, 2 runs (spin-polarised): 21 s (24 atoms, 24 k-points) and 37 s (12 atoms, 200 k-points) on 4 vCPUs (Intel Xeon).", "PBEsol single point, 2 runs (24 atoms, spin-polarised): 17 s (108 k-points) and 26 s (128 k-points) on 16 vCPUs (Intel Xeon).", "PBEsol relaxation (24 atoms, 48 k-points, spin-polarised, 6 steps): 9 s on 16 vCPUs (AMD EPYC).", "PBEsol single point with band energies, 2 runs (12 atoms, 200 k-points, spin-polarised): 12 s (bands at 15 k-points) and 30 s (bands at 188 k-points) on 16 vCPUs (Intel Xeon).", "PBEsol DFPT Γ-point phonons, permittivity and Born charges with their ground state (12 atoms, 200 k-points, further k-points of its own for the field's response, spin-polarised): 1.8 min on 16 vCPUs (Intel Xeon).", "Together these used 7.5 vCPU-hours."]}}